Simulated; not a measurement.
{"series": "H that takes the H off one passivated site (at H119, a dangling bond on Si, backed by three Si (a centre of the Pb family)) in a stack of Si₂N₂O on Si(001), by that H", "what_changes": "that H", "about": "These values are gathered from the members' own records, and the series may have further members that aren't given here. A pair of members is compared in the methods that have both. The methods disagree on it if two put it in opposite orders, each by more than any stated margin, and it's otherwise too close to tell if one is within that margin. Signs are counted likewise. A percentage is null where the mean size is within the margin. Agreement between methods doesn't show that they're right.", "quantities": [{"quantity": "the barrier from the start, in eV", "methods_and_checks": ["Plane-wave PAW DFT, with waves that fade out about a cutoff of 510 eV and end at 561, the one k-point (¼, ¼, ¼) and 0.01 eV of Gaussian smearing. A learned potential proposed each route, and r²SCAN and HSE06 each relaxed its ends and its elastic band, unless a member's note says otherwise. The other hybrids are single points on HSE06's path, and the other functionals on r²SCAN's. Each member has its own lowest route, so the partner atoms can differ, as well as what the series changes. A route has a start and an end. Each is this route's own local minimum, with the reactants or the products side by side, and their lowest form can lie well under it. A site alone was relaxed once from the clean stack's structure, with no search for lower forms. Against 10 measured activation energies of H₂'s reaction with dangling bonds and of the H's loss, with zero-point terms, HSE06 was 0.35 eV off on average (16% of their size). That missed our marks, but beat predicting no change between like cases. The others' mean misses were: HISS 0.36 eV (17%), r²SCAN 0.39 eV (18%). At the Si and Ge of a channel, its barriers counted from H₂ in the gas were on average 0.33 eV too low (21%), and its energies to free an H atom 0.48 eV too high (18%). Some of the measured barriers count from H₂ dissolved in the oxide, which could move that first error by 0.1 eV (6%) either way. Those are all in Si, SiGe, SiC or SiO₂, and no other material's, passivant's or step's energy was checked."], "members": [{"member": "H in a bond of the channel, with the charge −1", "note": "The step is Si–H + H in a bond of the channel → bare Si + H₂, in a cell of charge −1. In HSE06 and r²SCAN H246 starts on Si93 alone, and not midway in a bond.", "HSE06": 1.09, "HISS": 1.25, "r²SCAN": 1.03}, {"member": "a proton on an anion", "note": "The step is Si–H + H on an anion → bare Si + H₂, in a cell of charge +1. In HSE06 the end's H₂ is stretched, so it is bound to the site and not free. The two paths differ in whether Si115–H246 changes, so some of the functionals' spread may come from that.", "HSE06": 0.56, "HISS": 0.67, "r²SCAN": 0.45}], "agreement": {"margin": 0.05, "all methods": {"on_each_member's_sign": {"agree": 2, "disagree": 0}, "on_each_pair's_order": {"agree": 1, "disagree": 0}}, "HISS against HSE06": {"on_each_member's_sign": {"agree": 2, "disagree": 0}, "on_each_pair's_order": {"agree": 1, "disagree": 0}, "mean_difference": 0.135, "mean_absolute_difference_as_percent_of_the_mean_size": 16.4, "mean_absolute_difference_in_changes_between_members_as_percent_of_their_mean_size": 9.4}, "r²SCAN against HSE06": {"on_each_member's_sign": {"agree": 2, "disagree": 0}, "on_each_pair's_order": {"agree": 1, "disagree": 0}, "mean_difference": -0.085, "mean_absolute_difference_as_percent_of_the_mean_size": 10.3, "mean_absolute_difference_in_changes_between_members_as_percent_of_their_mean_size": 9.4}}}, {"quantity": "the reverse barrier, in eV", "methods_and_checks": ["Plane-wave PAW DFT, with waves that fade out about a cutoff of 510 eV and end at 561, the one k-point (¼, ¼, ¼) and 0.01 eV of Gaussian smearing. A learned potential proposed each route, and r²SCAN and HSE06 each relaxed its ends and its elastic band, unless a member's note says otherwise. The other hybrids are single points on HSE06's path, and the other functionals on r²SCAN's. Each member has its own lowest route, so the partner atoms can differ, as well as what the series changes. A route has a start and an end. Each is this route's own local minimum, with the reactants or the products side by side, and their lowest form can lie well under it. A site alone was relaxed once from the clean stack's structure, with no search for lower forms. Against 10 measured activation energies of H₂'s reaction with dangling bonds and of the H's loss, with zero-point terms, HSE06 was 0.35 eV off on average (16% of their size). That missed our marks, but beat predicting no change between like cases. The others' mean misses were: HISS 0.36 eV (17%), r²SCAN 0.39 eV (18%). At the Si and Ge of a channel, its barriers counted from H₂ in the gas were on average 0.33 eV too low (21%), and its energies to free an H atom 0.48 eV too high (18%). Some of the measured barriers count from H₂ dissolved in the oxide, which could move that first error by 0.1 eV (6%) either way. Those are all in Si, SiGe, SiC or SiO₂, and no other material's, passivant's or step's energy was checked."], "members": [{"member": "H in a bond of the channel, with the charge −1", "note": "The step is Si–H + H in a bond of the channel → bare Si + H₂, in a cell of charge −1. In HSE06 and r²SCAN H246 starts on Si93 alone, and not midway in a bond.", "HSE06": 0.33, "HISS": 0.43, "r²SCAN": 0.23}, {"member": "a proton on an anion", "note": "The step is Si–H + H on an anion → bare Si + H₂, in a cell of charge +1. In HSE06 the end's H₂ is stretched, so it is bound to the site and not free. The two paths differ in whether Si115–H246 changes, so some of the functionals' spread may come from that.", "HSE06": 0.4, "HISS": 0.45, "r²SCAN": 0.38}], "agreement": {"margin": 0.05, "all methods": {"on_each_member's_sign": {"agree": 2, "disagree": 0}, "on_each_pair's_order": {"agree": 0, "disagree": 0, "too_close_to_tell": 1}}, "HISS against HSE06": {"on_each_member's_sign": {"agree": 2, "disagree": 0}, "on_each_pair's_order": {"agree": 0, "disagree": 0, "too_close_to_tell": 1}, "mean_difference": 0.075, "mean_absolute_difference_as_percent_of_the_mean_size": 20.5, "mean_absolute_difference_in_changes_between_members_as_percent_of_their_mean_size": 71.4}, "r²SCAN against HSE06": {"on_each_member's_sign": {"agree": 2, "disagree": 0}, "on_each_pair's_order": {"agree": 1, "disagree": 0}, "mean_difference": -0.06, "mean_absolute_difference_as_percent_of_the_mean_size": 16.4, "mean_absolute_difference_in_changes_between_members_as_percent_of_their_mean_size": 114.3}}}, {"quantity": "the reaction energy, in eV", "methods_and_checks": ["Plane-wave PAW DFT, with waves that fade out about a cutoff of 510 eV and end at 561, the one k-point (¼, ¼, ¼) and 0.01 eV of Gaussian smearing. A learned potential proposed each route, and r²SCAN and HSE06 each relaxed its ends and its elastic band, unless a member's note says otherwise. The other hybrids are single points on HSE06's path, and the other functionals on r²SCAN's. Each member has its own lowest route, so the partner atoms can differ, as well as what the series changes. A route has a start and an end. Each is this route's own local minimum, with the reactants or the products side by side, and their lowest form can lie well under it. A site alone was relaxed once from the clean stack's structure, with no search for lower forms. Against 10 measured activation energies of H₂'s reaction with dangling bonds and of the H's loss, with zero-point terms, HSE06 was 0.35 eV off on average (16% of their size). That missed our marks, but beat predicting no change between like cases. The others' mean misses were: HISS 0.36 eV (17%), r²SCAN 0.39 eV (18%). At the Si and Ge of a channel, its barriers counted from H₂ in the gas were on average 0.33 eV too low (21%), and its energies to free an H atom 0.48 eV too high (18%). Some of the measured barriers count from H₂ dissolved in the oxide, which could move that first error by 0.1 eV (6%) either way. Those are all in Si, SiGe, SiC or SiO₂, and no other material's, passivant's or step's energy was checked."], "members": [{"member": "H in a bond of the channel, with the charge −1", "note": "The step is Si–H + H in a bond of the channel → bare Si + H₂, in a cell of charge −1. In HSE06 and r²SCAN H246 starts on Si93 alone, and not midway in a bond.", "HSE06": 0.76, "HISS": 0.82, "r²SCAN": 0.8}, {"member": "a proton on an anion", "note": "The step is Si–H + H on an anion → bare Si + H₂, in a cell of charge +1. In HSE06 the end's H₂ is stretched, so it is bound to the site and not free. The two paths differ in whether Si115–H246 changes, so some of the functionals' spread may come from that.", "HSE06": 0.16, "HISS": 0.21, "r²SCAN": 0.07}], "agreement": {"margin": 0.05, "all methods": {"on_each_member's_sign": {"agree": 2, "disagree": 0}, "on_each_pair's_order": {"agree": 1, "disagree": 0}}, "HISS against HSE06": {"on_each_member's_sign": {"agree": 2, "disagree": 0}, "on_each_pair's_order": {"agree": 1, "disagree": 0}, "mean_difference": 0.055, "mean_absolute_difference_as_percent_of_the_mean_size": 12.0, "mean_absolute_difference_in_changes_between_members_as_percent_of_their_mean_size": 1.7}, "r²SCAN against HSE06": {"on_each_member's_sign": {"agree": 2, "disagree": 0}, "on_each_pair's_order": {"agree": 1, "disagree": 0}, "mean_difference": -0.025, "mean_absolute_difference_as_percent_of_the_mean_size": 14.1, "mean_absolute_difference_in_changes_between_members_as_percent_of_their_mean_size": 21.7}}}]}